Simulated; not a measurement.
{"formula": "TaNi2Se3", "space_group": "P2_1/m", "property": "relaxed structure and formation energy", "method": {"name": "r²SCAN+rVV10", "program": "dft", "known_error": "On layered crystals in our tests, it missed measured formation enthalpies by 0.08 eV per atom and volumes by 1.9% on average. Its competing phases and elements may have used any of our builds. Put on one zero, their energies agreed within 0.13 meV per atom in nine of ten, but about one magnetic run in fifty ended in another state."}, "notes": ["A learned potential took the relaxation's first steps, and DFT finished it. No distortion of lower symmetry was looked for, except any that an order of spins or orbitals brings, so the crystal may be unstable against one.", "The values with spin–orbit coupling rest on a further run, with no atom moved and the spins started along c. All the others leave it out.", "The hull is built from a list of measured and predicted phases of these elements, in the same method. Most of those were relaxed by a learned potential and then loosely by DFT, which in a few left the potential's cell as it was.", "In our tests the cohesive energies of 22 transition metals missed by 0.4 eV per atom on average, and a compound carries its elements' errors in proportion.", "The states at the Fermi level are averaged over about 0.1 eV.", "A label such as Ni1 counts that element's sites, in the structure's order.", "The formation energy is relative to ferromagnetic fcc Ni, bcc Ta and trigonal Se.", "Our list of phases has no other structure of this formula, so none was compared."], "caution": "Some of these results are doubtful; see the notes after them.", "values": {"formation_energy_eV_per_atom": -0.604, "energy_above_hull_meV_per_atom": 14, "cohesive_energy_eV_per_atom": 4.98, "band_gap_eV": 0.0, "states_at_fermi_level_per_eV_per_atom": 0.47, "unenhanced_sommerfeld_coefficient_mJ_per_K2_per_mol_of_atoms": 1.11, "density_g_per_cm3": 7.72, "volume_Å3_per_atom": 19.2, "magnetic_order": "antiferromagnetic", "kind_of_order_is_decided_in_this_method": false, "net_moment_μB_per_formula_unit": 0.0, "formation_energy_with_spin_orbit_eV_per_atom": -0.601, "band_gap_with_spin_orbit_eV": 0.0, "states_at_fermi_level_with_spin_orbit_per_eV_per_atom": 0.48, "dimensions_of_bonding": 2, "is_polar": false, "nearest_neighbours_Å": {"Ni–Se": 2.34, "Ta–Se": 2.5}, "neighbours": {"Ni1": "4 Se (2 at 2.36, 1 at 2.42 and 1 at 2.60 Å), 2 Ni at 2.46 Å and 3 Ta (1 at 2.58 and 2 at 2.69 Å) [NiSe₄ tetrahedron, uneven bonds, angles 97 to 121°]", "Ni2": "4 Se (2 at 2.34, 1 at 2.40 and 1 at 2.41 Å), 2 Ni at 2.58 Å and 2 Ta at 2.74 Å [NiSe₄ tetrahedron, angles 97 to 117°]", "Ta": "5 Se (1 at 2.50, 2 at 2.58 and 2 at 2.70 Å) and 5 Ni (1 at 2.58, 2 at 2.69 and 2 at 2.74 Å) [1 more Se at 3.59 Å]", "Se1": "3 Ni (2 at 2.34 and 1 at 2.41 Å) and 1 Ta at 2.50 Å", "Se2": "3 Ni (2 at 2.36 and 1 at 2.60 Å) and 2 Ta at 2.70 Å", "Se3": "2 Ni at 2.40 and 2.42 Å and 2 Ta at 2.58 Å"}, "shortest_distances_of_other_pairs_Å": {"Ta–Ta": 3.53}, "lowest_mixture_of_other_formulas": [{"formula": "Ta2NiSe5", "space_group": "Cmcm", "share_of_atoms": 0.444, "formation_energy_eV_per_atom": -0.833, "structure_is_from": "the Materials Project"}, {"formula": "Ta2Ni3Se8", "space_group": "Pbam", "share_of_atoms": 0.361, "formation_energy_eV_per_atom": -0.685, "structure_is_from": "the Materials Project"}, {"formula": "Ni", "share_of_atoms": 0.194}], "energy_above_that_mixture_meV_per_atom": 14}, "structure": {"cell": {"a": 6.997, "b": 3.528, "c": 9.658, "beta": 104.94}, "sites": [["Ni", "2e", 0.0571, 0.25, 0.4312], ["Ni", "2e", 0.5938, 0.25, 0.0893], ["Ta", "2e", 0.2194, 0.25, 0.7031], ["Se", "2e", 0.5767, 0.25, 0.8369], ["Se", "2e", 0.7154, 0.25, 0.4915], ["Se", "2e", 0.9486, 0.25, 0.1726]], "relaxed_in": "r²SCAN+rVV10", "before_relaxation": {"source": "a calculated one, made by putting other elements into a structure from the Materials Project or the Crystallography Open Database and relaxing it with the learned potential PET-OMat", "space_group": "P2_1/m", "cell": {"a": 7.333, "b": 3.58, "c": 9.956, "beta": 107.41}, "sites": [["Ni", "2e", 0.0502, 0.25, 0.4332], ["Ni", "2e", 0.5937, 0.25, 0.09], ["Ta", "2e", 0.2199, 0.25, 0.7044], ["Se", "2e", 0.5703, 0.25, 0.8424], ["Se", "2e", 0.7231, 0.25, 0.4874], ["Se", "2e", 0.9399, 0.25, 0.1781]]}}, "notes_on_the_results": {"notes": ["Through its 4 Se, Ni1 shares edges with 2 Ni and 3 Ta, and corners with 3 Ni (Ni–Se–Ni 97 to 112°) and 2 Ta. Through its 4 Se, Ni2 shares edges with 2 Ni and 2 Ta, and corners with 3 Ni (Ni–Se–Ni 98 to 112°) and 1 Ta. Through its 5 Se, Ta shares edges with 5 Ni and 2 Ta, and corners with 3 Ni.", "The strongest bonds, judged by their lengths, form layers, and the shortest contact between those is Se–Se at 3.53 Å.", "The magnetic order is undecided, since the lowest states are too close to rank with confidence. DFT often gives a metal weak moments that the real one lacks, so this one's may not be real."]}, "run_times": {"relaxation_and_ground_state": ["r²SCAN+rVV10 single point, 11 runs: from 16 s (12 atoms, 48 k-points, spin-polarised) to 2.1 min (12 atoms, 216 k-points, spin-polarised, light settings) on 4 vCPUs, summing to 13 min.", "r²SCAN+rVV10 single point, 4 runs (spin-polarised, light settings): from 4 s (12 atoms, 192 k-points) to 5 s (24 atoms, 108 k-points) on one H100 GPU, summing to 19 s.", "r²SCAN+rVV10 single point, 4 runs (spin-polarised, light settings): from 29 s (12 atoms, 192 k-points) to 47 s (24 atoms, 112 k-points) on 16 vCPUs (AMD EPYC), summing to 2.8 min.", "r²SCAN+rVV10 relaxation, 3 runs (12 atoms): from 20 s (480 k-points, 3 steps) to 78 s (168 k-points, spin-polarised, 11 steps) on 16 vCPUs (AMD EPYC), summing to 2.4 min.", "r²SCAN+rVV10 relaxation, 3 runs (spin-polarised): from 6 s (12 atoms, 480 k-points, 3 steps) to 10 s (24 atoms, 240 k-points, 5 steps) on one H100 GPU, summing to 26 s.", "r²SCAN+rVV10 single point with band energies (24 atoms, 240 k-points, bands at 304 k-points, spin-polarised): 3.1 min on 16 vCPUs (AMD EPYC 9R45).", "r²SCAN+rVV10 single point with density of states (24 atoms, 48 k-points, 384-point k-mesh for the density of states, spin-polarised): 6 s on one H100 GPU.", "r²SCAN+rVV10+SOC single point with density of states (24 atoms, 48 k-points, 384-point k-mesh for the density of states): 8.1 min on 16 vCPUs (Intel Xeon 6975P-C).", "Together these used 5.2 vCPU-hours and 51 s of an H100."]}}